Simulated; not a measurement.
{"formula": "Ba2Pd6AuGe", "space_group": "C2/m", "property": "electric field gradients and quadrupole couplings", "method": {"name": "r²SCAN", "program": "our DFT code", "known_error": "These runs use's own PAW data, which differ from the ground state's."}, "notes": ["The gradients are for atoms at rest. Vzz is the tensor's principal value of largest size. A coupling is the size of eQVzz/h, for the isotope's tabulated quadrupole moment Q (Stone, IAEA, INDC(NDS)-0833, 2021). A site's number counts its element's sites in the structure's order.", "Spin–orbit coupling is left out, which can move the gradients at and beside Au. In our tests it moved some heavy elements' by next to nothing, and Bi's in Bi₂Se₃ by over half."], "caution": "Some of these results are doubtful; see the notes after them.", "structure": {"cell": {"a": 12.164, "b": 5.55, "c": 8.686, "beta": 130.93}, "sites": [["Ba", "4i", 0.2649, 0, 0.8074], ["Pd", "4i", 0.2519, 0, 0.4012], ["Pd", "8j", 0.0144, 0.2461, 0.284], ["Au", "2a", 0, 0, 0], ["Ge", "2d", 0, 0.5, 0.5]], "relaxed_in": "r²SCAN", "starting_structure": "a calculated one from the Alexandria database"}, "values": {"sites": {"Ba": {"Vzz_1e21_V_per_m2": 1.79, "asymmetry": 0.52, "isotope": "137Ba", "quadrupole_coupling_size_MHz": 10.2, "highest_NQR_line_MHz": 5.33}, "Pd1": {"Vzz_1e21_V_per_m2": -8.29, "asymmetry": 0.7, "isotope": "105Pd", "quadrupole_coupling_size_MHz": 132, "highest_NQR_line_MHz": 36.8}, "Pd2": {"Vzz_1e21_V_per_m2": -10.1, "asymmetry": 0.33, "isotope": "105Pd", "quadrupole_coupling_size_MHz": 162, "highest_NQR_line_MHz": 47.5}, "Au": {"Vzz_1e21_V_per_m2": -37.4, "asymmetry": 0.24, "Vzz_axis": "at 35° to its shortest bond (to Pd)", "isotope": "197Au", "quadrupole_coupling_size_MHz": 495, "highest_NQR_line_MHz": 250}, "Ge": {"Vzz_1e21_V_per_m2": -13.5, "asymmetry": 0.3, "isotope": "73Ge", "quadrupole_coupling_size_MHz": 64.0, "highest_NQR_line_MHz": 10.6}}}, "ground_state": {"method": "r²SCAN", "program": "our DFT code", "energy_above_hull_meV_per_atom": 28, "magnetic_order": "none"}, "notes_on_the_results": {"notes": ["By Löwdin's projections in our DFT code, Au's d orbitals hold 9.68 electrons, and dxy + dx²−y² − (dxz + dyz)/2 − dz² is +0.06, with z along the axis of Vzz. These counts move charge from anions to cations, so they compare only between sites with like neighbours, and to about 0.03 electron. A positive imbalance makes Vzz more positive, but uneven p orbitals, which aren't counted, often outweigh it.", "The gradient at Pd1 and Pd2 is what is left of large parts that cancel. In our repeats of gradients over 0.3 × 10²¹ V/m² that passed our other checks, our DFT code's and VASP's sizes differed by over a quarter at 3 of 36 sites of Pd.", "The gradient at Au is less sure than the known error says. Those of linear gold(I) were 11 to 38% too small, and those of square-planar gold(III) up to 1.9 mm/s off, most of all where the measured one is near zero.", "At Ba, Pd1, Pd2 and Ge, a coarser mesh of k-points may change the gradient by up to a quarter, or by 0.04 × 10²¹ V/m² where it is small."]}, "run_times": {"this_property": ["Our DFT code, r²SCAN single point with electric field gradients (10 atoms, 2,025 k-points): 51 s on 16 vCPUs (Intel Xeon).", "Our DFT code, r²SCAN single point with electric field gradients on a coarser k-mesh as a check (10 atoms, 864 k-points): 3.8 min on 4 vCPUs (Intel Xeon).", "Our DFT code, r²SCAN single point (10 atoms, 384 k-points): 25 s on 16 vCPUs (AMD EPYC).", "Together these used 35 vCPU-minutes."]}}